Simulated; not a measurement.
{"formula": "NaBaCuO2", "space_group": "P2/c", "property": "spin–orbit splittings at the band edges", "method": {"name": "r²SCAN with spin–orbit coupling", "program": "dft", "known_error": "In our tests on 11 semiconductors with no atom heavier than tellurium, r²SCAN's split-off energies were typically 5% under the measured ones (in Carrier and Wei, arXiv:cond-mat/0403409), while its gaps are usually too narrow, and its spin splittings have had only one test against measurement (Sakano et al., arXiv:1205.3005)."}, "notes": ["The bands, and so the gap, were made self-consistent with spin–orbit coupling, with no atom moved.", "The crystal has an inversion, which with time reversal keeps every level twofold, so no band's spins are split.", "The remaining notes are on the crystal's structure and ground state.", "r²SCAN binds monovalent Cu in oxides too weakly against divalent Cu and the metal, by about 0.1 eV for each Cu atom in our test against measurement. So it makes Cu₂O unstable against CuO and Cu, though the real one is stable.", "r²SCAN puts Cu's and Ag's filled d levels too high, so such a compound's gap is typically 0.8 to 1.5 eV too narrow, and can close."], "structure": {"cell": {"a": 5.955, "b": 4.301, "c": 6.703, "beta": 102.22}, "sites": [["Na", "2e", 0, 0.479, 0.25], ["Ba", "2f", 0.5, 0.7662, 0.25], ["Cu", "2a", 0, 0, 0], ["O", "4g", 0.2466, 0.258, 0.0433]], "relaxed_in": "r²SCAN", "starting_structure": "a calculated one from the Alexandria database"}, "values": {"r²SCAN_gap_without_the_coupling_eV": 2.63, "r²SCAN_gap_with_the_coupling_eV": 2.61, "valence_top_at": "Γ", "conduction_bottom_at": "Γ", "valence_spin_splitting_meV": 0, "valence_spin_splitting_coefficient_α_eV_Å": 0, "conduction_spin_splitting_meV": 0, "conduction_spin_splitting_coefficient_α_eV_Å": 0}, "ground_state": {"method": "r²SCAN", "program": "dft", "energy_above_hull_meV_per_atom": 35, "magnetic_order": "none"}, "notes_on_the_results": {"notes": ["Without the coupling, neither edge is a threefold level that lies clear of the other bands, so no split-off energy is given."]}, "run_times": {"this_property": ["r²SCAN+SOC single point with band energies (10 atoms, 54 k-points, with a search for the band edges over many further k-points): 6 s on 16 vCPUs (AMD EPYC)."]}}